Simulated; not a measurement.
{"formula": "Ni7Zn6Ge2", "space_group": "Fd-3m", "property": "shifts of the vibrations at Γ with pressure", "method": {"name": "harmonic modes at Γ, from force constants by perturbation theory in r²SCAN, in cells with 2% less and more volume, with the shape and atoms relaxed", "program": "The DFT code, with our own scripts for the modes and their slopes", "known_error": "In our only test on a metal, Sb, the slope was nearly twice the measured one, while in 14 insulators without moments, half of 62 measured slopes, all under 10 cm⁻¹ per GPa, were met within 0.4."}, "notes": ["A Grüneisen parameter is −d ln ν/d ln V, and a slope is that times the frequency over the bulk modulus, both at zero pressure and 0 K.", "In our tests, two codes' Grüneisen parameters differed by up to 0.15 for lines above 170 cm⁻¹, and mostly by up to 0.4 for those from 90 to 150, and none under 90 was compared. For a line near 90 cm⁻¹ that pressure softens fast, they were −5.9 and −4.4.", "In our tests on 20 non-magnetic metals in r²SCAN, 1.5 times the k-points along each axis changed the highest line's Grüneisen parameter by 3% or less in 18, and by 10 and 14% in the other two.", "The k-points can move a metal's low modes far: in our tests a denser mesh raised one by half in one metal, and made a large imaginary one real in another."], "caution": "Some of these results are doubtful; see the notes after them.", "structure": {"origin_choice": 2, "cell": {"a": 11.364}, "sites": [["Ni", "8a", 0.125, 0.125, 0.125], ["Ni", "48f", 0.3754, 0.125, 0.125], ["Zn", "16c", 0, 0, 0], ["Zn", "32e", 0.2511, 0.2511, 0.2511], ["Ge", "16d", 0.5, 0.5, 0.5]], "relaxed_in": "r²SCAN", "starting_structure": "a calculated one from the Materials Project"}, "values": {"highest_mode_slope_cm-1_per_GPa": 4.1, "highest_mode_gruneisen_parameter": 2.32, "least_gruneisen_parameter_of_modes_from_50_cm-1": 0.9, "modes": [{"frequency_cm-1": 76, "symmetry": "T1u", "allowed_in": "infrared", "gruneisen_parameter": 1.7, "slope_cm-1_per_GPa": 0.8, "kinetic_energy_and_motion": "Zn 52%, Ni 42%"}, {"frequency_cm-1": 85, "symmetry": "T2u", "allowed_in": "neither Raman nor infrared", "gruneisen_parameter": 1.8, "slope_cm-1_per_GPa": 0.9, "kinetic_energy_and_motion": "Ni 52%, Zn 43%"}, {"frequency_cm-1": 91, "symmetry": "T1g", "allowed_in": "neither Raman nor infrared", "gruneisen_parameter": 3.9, "slope_cm-1_per_GPa": 2.2, "kinetic_energy_and_motion": "Ni 65%, Zn 35%"}, {"frequency_cm-1": 103, "symmetry": "T2g", "allowed_in": "Raman", "gruneisen_parameter": 2.0, "slope_cm-1_per_GPa": 1.3, "kinetic_energy_and_motion": "Zn 60%, Ni 40%"}, {"frequency_cm-1": 106, "symmetry": "Eg", "allowed_in": "Raman", "gruneisen_parameter": 2.4, "slope_cm-1_per_GPa": 1.6, "kinetic_energy_and_motion": "Ni 59%, Zn 41%"}, {"frequency_cm-1": 110, "symmetry": "T2u", "allowed_in": "neither Raman nor infrared", "gruneisen_parameter": 2.6, "slope_cm-1_per_GPa": 1.8, "kinetic_energy_and_motion": "Ni 58%, Ge 25%, Zn 17%"}, {"frequency_cm-1": 110, "symmetry": "T1u", "allowed_in": "infrared", "gruneisen_parameter": 1.5, "slope_cm-1_per_GPa": 1.1, "kinetic_energy_and_motion": "Ge 78%"}, {"frequency_cm-1": 116, "symmetry": "Eu", "allowed_in": "neither Raman nor infrared", "gruneisen_parameter": 1.9, "slope_cm-1_per_GPa": 1.4, "kinetic_energy_and_motion": "Ni 56%, Zn 26%, Ge 18%"}, {"frequency_cm-1": 117, "symmetry": "A2u", "allowed_in": "neither Raman nor infrared", "gruneisen_parameter": 1.0, "slope_cm-1_per_GPa": 0.7, "kinetic_energy_and_motion": "Ge 73%, Zn 26%"}, {"frequency_cm-1": 124, "symmetry": "A1g", "allowed_in": "Raman", "gruneisen_parameter": 0.9, "slope_cm-1_per_GPa": 0.7, "kinetic_energy_and_motion": "Zn 72%, Ni 28%"}, {"frequency_cm-1": 129, "symmetry": "T1u", "allowed_in": "infrared", "gruneisen_parameter": 2.2, "slope_cm-1_per_GPa": 1.8, "kinetic_energy_and_motion": "Ni 50%, Ge 27%, Zn 24%"}, {"frequency_cm-1": 148, "symmetry": "T2g", "allowed_in": "Raman", "gruneisen_parameter": 2.2, "slope_cm-1_per_GPa": 2.1, "kinetic_energy_and_motion": "Ni 50%, Zn 50%"}, {"frequency_cm-1": 152, "symmetry": "A2u", "allowed_in": "neither Raman nor infrared", "gruneisen_parameter": 1.5, "slope_cm-1_per_GPa": 1.4, "kinetic_energy_and_motion": "Zn 70%, Ni 17%"}, {"frequency_cm-1": 163, "symmetry": "T1u", "allowed_in": "infrared", "gruneisen_parameter": 1.6, "slope_cm-1_per_GPa": 1.6, "kinetic_energy_and_motion": "Zn 78%, Ni 17%"}, {"frequency_cm-1": 173, "symmetry": "T1g", "allowed_in": "neither Raman nor infrared", "gruneisen_parameter": 2.2, "slope_cm-1_per_GPa": 2.4, "kinetic_energy_and_motion": "Ni 91%"}, {"frequency_cm-1": 173, "symmetry": "Eu", "allowed_in": "neither Raman nor infrared", "gruneisen_parameter": 1.99, "slope_cm-1_per_GPa": 2.2, "kinetic_energy_and_motion": "Zn 63%, Ge 36%"}, {"frequency_cm-1": 175, "symmetry": "T2u", "allowed_in": "neither Raman nor infrared", "gruneisen_parameter": 2.04, "slope_cm-1_per_GPa": 2.3, "kinetic_energy_and_motion": "Zn 64%, Ge 35%"}, {"frequency_cm-1": 180, "symmetry": "T2g", "allowed_in": "Raman", "gruneisen_parameter": 2.38, "slope_cm-1_per_GPa": 2.7, "kinetic_energy_and_motion": "Ni 97%"}, {"frequency_cm-1": 184, "symmetry": "A2u", "allowed_in": "neither Raman nor infrared", "gruneisen_parameter": 1.94, "slope_cm-1_per_GPa": 2.3, "kinetic_energy_and_motion": "Zn 50%, Ni 36%"}, {"frequency_cm-1": 193, "symmetry": "T1u", "allowed_in": "infrared", "gruneisen_parameter": 1.93, "slope_cm-1_per_GPa": 2.4, "kinetic_energy_and_motion": "Ni 83%"}, {"frequency_cm-1": 203, "symmetry": "T1u", "allowed_in": "infrared", "gruneisen_parameter": 1.99, "slope_cm-1_per_GPa": 2.6, "kinetic_energy_and_motion": "Zn 71%, Ge 28%"}, {"frequency_cm-1": 203, "symmetry": "T2g", "allowed_in": "Raman", "gruneisen_parameter": 2.25, "slope_cm-1_per_GPa": 2.9, "kinetic_energy_and_motion": "Ni 94%"}, {"frequency_cm-1": 212, "symmetry": "T2g", "allowed_in": "Raman", "gruneisen_parameter": 1.64, "slope_cm-1_per_GPa": 2.2, "kinetic_energy_and_motion": "Ni 76%, Zn 24%"}, {"frequency_cm-1": 219, "symmetry": "A1g", "allowed_in": "Raman", "gruneisen_parameter": 2.1, "slope_cm-1_per_GPa": 2.9, "kinetic_energy_and_motion": "Ni 72%, Zn 28%"}, {"frequency_cm-1": 224, "symmetry": "Eu", "allowed_in": "neither Raman nor infrared", "gruneisen_parameter": 1.96, "slope_cm-1_per_GPa": 2.8, "kinetic_energy_and_motion": "Zn 84%"}, {"frequency_cm-1": 225, "symmetry": "A2u", "allowed_in": "neither Raman nor infrared", "gruneisen_parameter": 2.04, "slope_cm-1_per_GPa": 2.9, "kinetic_energy_and_motion": "Zn 55%, Ni 45%"}, {"frequency_cm-1": 227, "symmetry": "T1u", "allowed_in": "infrared", "gruneisen_parameter": 2.15, "slope_cm-1_per_GPa": 3.1, "kinetic_energy_and_motion": "Ni 48%, Ge 30%, Zn 22%; stretches Ni–Ge"}, {"frequency_cm-1": 227, "symmetry": "Eu", "allowed_in": "neither Raman nor infrared", "gruneisen_parameter": 2.47, "slope_cm-1_per_GPa": 3.6, "kinetic_energy_and_motion": "Ge 37%, Ni 36%, Zn 27%; stretches Ni–Ge"}, {"frequency_cm-1": 230, "symmetry": "T2u", "allowed_in": "neither Raman nor infrared", "gruneisen_parameter": 2.38, "slope_cm-1_per_GPa": 3.5, "kinetic_energy_and_motion": "Ni 42%, Zn 30%, Ge 28%; stretches Ni–Ge"}, {"frequency_cm-1": 235, "symmetry": "T2g", "allowed_in": "Raman", "gruneisen_parameter": 2.21, "slope_cm-1_per_GPa": 3.3, "kinetic_energy_and_motion": "Zn 57%, Ni 43%"}, {"frequency_cm-1": 238, "symmetry": "Eg", "allowed_in": "Raman", "gruneisen_parameter": 2.25, "slope_cm-1_per_GPa": 3.4, "kinetic_energy_and_motion": "Zn 59%, Ni 41%"}, {"frequency_cm-1": 242, "symmetry": "T1g", "allowed_in": "neither Raman nor infrared", "gruneisen_parameter": 2.24, "slope_cm-1_per_GPa": 3.4, "kinetic_energy_and_motion": "Zn 56%, Ni 44%"}, {"frequency_cm-1": 246, "symmetry": "T1u", "allowed_in": "infrared", "gruneisen_parameter": 2.12, "slope_cm-1_per_GPa": 3.3, "kinetic_energy_and_motion": "Ni 52%, Zn 48%"}, {"frequency_cm-1": 263, "symmetry": "T1u", "allowed_in": "infrared", "gruneisen_parameter": 2.16, "slope_cm-1_per_GPa": 3.6, "kinetic_energy_and_motion": "Ni 50%, Zn 47%"}, {"frequency_cm-1": 277, "symmetry": "T2u", "allowed_in": "neither Raman nor infrared", "gruneisen_parameter": 2.32, "slope_cm-1_per_GPa": 4.1, "kinetic_energy_and_motion": "Ni 48%, Zn 45%"}], "bulk_modulus_GPa": 158}, "ground_state": {"method": "r²SCAN", "program": "dft", "energy_above_hull_meV_per_atom": 22, "magnetic_order": "none"}, "notes_on_the_results": {"notes": ["If it's really a metal, free electrons largely hide the infrared lines.", "A separate calculation of its harmonic spectrum, by frozen waves, found no imaginary mode at its own wavevectors."]}, "run_times": {"this_property": ["r²SCAN relaxation in a fixed cell, 3 runs (30 atoms, 6×6×6 k-mesh, 4 steps): 17 to 56 s each on 16 vCPUs, summing to 99 s.", "r²SCAN DFPT Γ-point phonons with their ground state, 3 runs (30 atoms, 6×6×6 k-mesh): 1.8 to 4.9 h each on 16 vCPUs, summing to 10 h.", "Together these used 168 vCPU-hours."]}}